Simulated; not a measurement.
{"formula": "BaV(PO4)2", "space_group": "P-1", "property": "a calculation that gave no result", "of": {"calculation": "magnetocrystalline anisotropy", "settings": {"functional": "r2SCAN", "self-consistent": false}}, "method": {"name": "magnetocrystalline anisotropy, for the crystal as relaxed in r²SCAN+U (U = 1 eV on V)", "program": "dft"}, "notes": ["The remaining notes are on the crystal's structure and ground state.", "r²SCAN+U can choose the wrong magnetic order, or give one to a crystal that really has none.", "A U can give moments to a compound with one d electron that really has none, as it does the metal SrVO₃, and VO₂, whose ions really pair.", "With a U, an order of the d orbitals can distort a crystal far more than it really does."], "caution": "The crystal's structure or ground state is in some doubt; see the notes after the results.", "structure": {"cell": {"a": 4.873, "b": 4.88, "c": 7.641, "alpha": 88.59, "beta": 88.84, "gamma": 60.8}, "sites": [["Ba", "1a", 0, 0, 0], ["V", "1b", 0, 0, 0.5], ["P", "2i", 0.338, 0.3425, 0.2828], ["O", "2i", 0.076, 0.6697, 0.3374], ["O", "2i", 0.2672, 0.0876, 0.3641], ["O", "2i", 0.3368, 0.3238, 0.0853], ["O", "2i", 0.3401, 0.7173, 0.6549]], "relaxed_in": "r²SCAN+U (U = 1 eV on V)", "starting_structure": "a calculated one from the Alexandria database"}, "ground_state": {"method": "r²SCAN+U", "program": "dft", "energy_above_hull_meV_per_atom": 15, "magnetic_order": "ferromagnetic", "kind_of_order_is_decided_in_this_method": false}, "notes_on_the_results": {"notes": ["The anisotropy is not settled, since second variation couldn't be solved, and self-consistent runs alone aren't made for an order of so low a symmetry. The finest k-mesh has 108 points, with a smearing of 0.05 eV.", "The remaining notes are on the crystal's structure and ground state.", "The crystal's relaxation began in space group P-3 with 12 atoms in the primitive cell, and didn't keep that symmetry.", "The crystal lies 15 meV per atom above another structure of this formula, one from OQMD in space group C2/m.", "The magnetic order is undecided, since the lowest states are too close to rank with confidence."]}, "run_times": {"this_calculation": ["r²SCAN single point with force-theorem magnetic anisotropy, stopped by an error (12 atoms, 75 k-points, spin-polarised): 15 s on 16 vCPUs (AMD EPYC).", "r²SCAN single point (12 atoms, 75 k-points, spin-polarised): 27 s on 4 vCPUs (AMD EPYC).", "r²SCAN single point (12 atoms, 108 k-points, spin-polarised): 16 s on 16 vCPUs (AMD EPYC).", "pymatgen, Ewald sums of magnetic dipoles: 1 s on 4 vCPUs (AMD EPYC).", "Together these used 10 vCPU-minutes."]}}